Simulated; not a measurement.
{"formula": "Ba4Pd3Ga", "space_group": "Pmm2", "property": "optical response and colour of a metal", "method": {"name": "r²SCAN", "program": "dft", "known_error": "In our tests on 21 metals, its reflectance near 633 nm missed the measured one by 4 percentage points in the median, but by 19 to 28 in copper, TiN and AuAl₂, and in an earlier test by 38 in VN."}, "notes": ["The spectrum is that of independent particles, without local fields or spin–orbit coupling. The free electrons' damping isn't calculated, but taken as 0.1 eV. The transitions between bands are smeared by 0.1 eV, and their lifetimes, which would smooth peaks and dips, are left out.", "A reflectance is a flat surface's at normal incidence, and the colour is that of its mirror reflection in daylight. They and ε are means over polarisations. The film is free-standing and has that mean ε, and the sunlight is AM1.5G. The sphere is far smaller than the wavelength, and a value for a range is a mean over photon energy. The dip is the lowest clear local minimum from 390 to 750 nm, and its place is only rough.", "The lowest plasmon is taken as the first energy at which ε₁ rises through zero with an ε₂ under 2, or under 5 if that zero is sharp. The strongest peak of energy loss can lie far higher."], "values": {"unscreened_plasma_energy_of_free_electrons_eV": 2.52, "least_unscreened_plasma_energy_over_polarisations_eV": 1.48, "polarisation_of_plasmon_and_onset": "along b", "lowest_plasmon_eV": 6.23, "interband_onset_eV": null, "reflectance_percent": {"450 nm": 42, "550 nm": 43, "633 nm": 46, "650 nm": 47}, "permittivity_at_633_nm": {"ε1": 0.24, "ε2": 11}, "dip_in_reflectance": {"wavelength_nm": 430, "reflectance_percent": 40}, "interband_ε2": {"0.5 eV": 42, "0.75 eV": 25, "1 eV": 18, "1.25 eV": 18, "1.5 eV": 14, "2 eV": 10, "3 eV": 10, "5 eV": 3.4}, "colour_CIELAB": {"L*": 72, "a*": 1, "b*": 1, "C*": 2}, "sunlight_absorbed_by_an_opaque_piece_percent": 51, "daylight_through_a_10_nm_film_percent": 39, "width_of_hyperbolic_range_eV": 0.0, "absorption_of_a_small_sphere_in_water_um2_per_um3": {"400 to 700 nm": 22, "700 to 1350 nm": 8.0}, "mean_interband_ε2_from_800_to_2500_nm": 22}, "structure": {"cell": {"a": 4.543, "b": 4.688, "c": 12.135}, "sites": [["Ba", "1a", 0, 0, 0], ["Ba", "1b", 0, 0.5, 0.2956], ["Ba", "1c", 0.5, 0, 0.5148], ["Ba", "1d", 0.5, 0.5, 0.7747], ["Pd", "1a", 0, 0, 0.7129], ["Pd", "1b", 0, 0.5, 0.5737], ["Pd", "1c", 0.5, 0, 0.1882], ["Ga", "1d", 0.5, 0.5, 0.0966]], "relaxed_in": "r²SCAN", "starting_structure": "a calculated one from the Alexandria database"}, "ground_state": {"method": "r²SCAN", "program": "dft", "energy_above_hull_meV_per_atom": 44, "magnetic_order": "none"}, "notes_on_the_results": {"notes": ["The free electrons' plasma energy is 2.52 eV (2.6 along a, 3.2 along b and 1.5 along c). The plasmon is given for light polarised along b, where the crystal conducts best. With the transitions between bands, the lowest plasmon lies at 6.23 eV, where that polarisation's ε₁ rises through zero and ε₂, with the free electrons' part, is 1.7. By axis, the lowest plasmons are: 5.97 eV (a zero at 1.09 eV is too damped) along a, 6.23 eV along b and 6.38 eV (a zero at 0.19 eV is too damped) along c.", "Up to 8 eV, the mean ε₂ of the transitions between bands has a local peak of 2.6 at 6.9 eV. For light polarised along b, the ε₂ of the transitions between bands is already over 1 at 0.3 eV, the lowest energy that is looked at, so no onset is given. A clear window, in which it stays under 1 just above the plasmon, is looked for only where the plasmon lies under 5 eV.", "At 633 nm, by axis, ε is 1.2 + 10i along a, −5.2 + 9.5i along b and 4.6 + 13i along c. Depending on the polarisation, it reflects 40% along a, 56% along b and 41% along c, a contrast of 15 points by the unrounded values.", "The absorption of a small sphere of it in water has no strong, clear peak between 0.5 and 5 eV, but rises to 119 μm² per μm³ by 5 eV. The sphere's plasmon needs ε₁ near −3.5 and a small ε₂.", "From 0.3 eV, the lowest energy that is looked at, to 3.68 eV, ε₁ is negative for one polarisation and positive for another, and that is the widest of several such stretches. But to count as hyperbolic it has to be larger in size than ε₂ in both, and no such range is 0.05 eV wide. Within that stretch it comes nearest at 0.76 eV, where ε is −5.4 + 23i along a, −33 + 36i along b and 14 + 19i along c."]}, "run_times": {"this_property": ["r²SCAN single point with independent-particle optics (8 atoms, 240 k-points, 120-point k-mesh for the optics, 160 bands, k·p interpolation between the k-points): 2.0 min on 4 vCPUs (AMD EPYC)."]}}